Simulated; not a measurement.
{"material": "WIr₃ on H-terminated diamond(001)", "family": "contacts to diamond", "design": {"semiconductor": "diamond", "face": "(001)", "contact": "WIr3", "termination": "H"}, "name": "WIr₃ on H-terminated diamond(001)", "semiconductor": "diamond", "semiconductor_face": "(001)", "contact": "WIr3", "contact_structure": "relaxed from COD 1538094", "contact_space_group": "P6_3/mmc", "spin": "none, so any magnetic order is left out", "terminating_element": "H", "segregated_element": null, "method": "Periodic cells of alternating semiconductor and contact, each with two interfaces and its own orientation of the contact, which takes the strain. The learned potential PET-MAD chose each cell's endings and arrangement. Our DFT code then relaxed all but the semiconductor's middle in r²SCAN (PAW, 480 eV). A barrier joins r²SCAN's Fermi level to the bulk's HSE06 band edges through the electrostatic potential in that middle, with spin–orbit coupling in the valence edge. It and the interface energy are means of the cell's two interfaces. The interface energy is against the bulk semiconductor and the strained contact, whose strain energy is the learned potential's, at the chemical potentials given, which are in the middle of any range that is left free, and against the pure element for any added atoms. That with no reservoir has each cell at the potentials that favour it least, of those that the two crystals allow. A relaxation has settled once its forces are under 0.12 eV/Å and the next step promises under 0.03 eV, or once they are under 0.35 eV/Å and two steps have gained under 0.03 eV.", "check_against_measurements": {"summary": "This method failed its comparison with measurements on such contacts. Against published hole barriers of 38 contacts on bare or terminated diamond, it was 0.62 eV off (root mean square), and 0.31 eV too high on average. The difference between two contacts or terminations was 0.66 eV off, which ties with the 0.67 eV of predicting none. Compounds and interface energies are unchecked. That comparison came before terminated faces were made to keep their order, and a rerun of most of those cases was no better. The calculated gap is 5.30 eV, against a measured 5.47 (as quoted by Baumann and Nemanich, Journal of Applied Physics 83, 2072, 1998). So these values are this method's, and aren't known to be a real contact's.", "properties": {}}, "notes": ["with one cell, the barrier is that of the arrangement found, and another search could give a different one", "every interface is clean and at 0 K; the search lets the outer 3 to 4 Å of each crystal mix, which for a reactive metal can take up most or all of the contact, as that may be only 11 Å thick", "the search is short and can miss the lowest arrangement, and the barriers have no image lowering or band bending", "the k-mesh is shifted to leave out the zone's centre, so states at a band's very edge aren't sampled; a negative barrier means that the Fermi level lies in the band, and its size is rough", "VASP supplied the band edges' small steps from the k-mesh to the true extrema, and the spin–orbit shift", "each face has one terminating atom for each of its outer atoms, and the search favoured arrangements that keep that layer on it under the contact"], "caution": "Some of these results are doubtful; see the notes after them.", "electron_barrier_eV": 4.87, "hole_barrier_eV": 0.43, "hse06_band_gap_eV": 5.3, "interface_energy_J_per_m2": 3.39, "interface_energy_with_no_reservoir_J_per_m2": 3.39, "values_are": "means over the cells", "cells_without_a_result": 0, "barrier_standard_error_eV": 0.14, "barrier_standard_error_is": "from the 0.14 eV by which such a contact's cells usually scatter", "chemical_potentials_against_the_elements_eV": {"C": 0.0, "W": -0.73, "Ir": -0.24}, "cells": [{"contact_face": "(11-21)", "contact_strains_percent": [5.6, -2.9], "area_angstrom2": 50.7, "formula": "C176H16Ir36W12", "electron_barrier_eV": 4.87, "hole_barrier_eV": 0.43, "interface_energy_J_per_m2": 3.39, "k_mesh": [4, 4, 1], "largest_force_eV_per_angstrom": 0.337, "relaxation_settled": true, "thickest_mixed_layer_angstrom": 0.0, "contact_atoms": 48, "contact_atoms_over_3.6_angstrom_from_the_semiconductors": 43, "structure_from_the_learned_potential": {"lattice_angstrom": [[5.035, 5.035, 0.0], [-5.035, 5.035, 0.0], [-0.976, 1.407, 37.989]], "species": ["Ir", "Ir", "Ir", "W", "Ir", "Ir", "Ir", "W", "W", "Ir", "Ir", "Ir", "H", "H", "H", "H", "H", "H", "H", "H", "C", "C", "C", "C", "C", "C", "C", "C", "C", "C", "C", "C", "C", "C", "C", "C", "C", "C", "C", "C", "C", "C", "C", "C", "C", "C", "C", "C", "C", "C", "C", "C", "C", "C", "C", "C", "C", "C", "C", "C", "C", "C", "C", "C", "C", "C", "C", "C", "C", "C", "C", "C", "C", "C", "C", "C", "C", "C", "C", "C", "C", "C", "C", "C", "C", "C", "C", "C", "C", "C", "C", "C", "C", "C", "C", "C", "C", "C", "C", "C", "C", "C", "C", "C", "C", "C", "C", "C", "C", "C", "C", "C", "C", "C", "C", "C", "C", "C", "C", "C", "C", "C", "C", "C", "C", "C", "C", "C", "C", "C", "C", "C", "C", "C", "C", "C", "C", "C", "C", "C", "C", "C", "C", "C", "C", "C", "C", "C", "C", "C", "C", "C", "C", "C", "C", "C", "C", "C", "C", "C", "C", "C", "C", "C", "C", "C", "C", "C", "C", "C", "C", "C", "C", "C", "C", "C", "C", "C", "C", "C", "C", "C", "C", "C", "C", "C", "C", "C", "C", "C", "C", "C", "C", "C", "C", "C", "H", "H", "H", "H", "H", "H", "H", "H", "Ir", "Ir", "Ir", "W", "W", "Ir", "Ir", "Ir", "W", "Ir", "Ir", "Ir", "Ir", "Ir", "W", "Ir", "Ir", "Ir", "W", "Ir", "Ir", "Ir", "W", "Ir", "Ir", "Ir", "W", "Ir", "Ir", "Ir", "W", "Ir", "Ir", "Ir", "W", "Ir"], "cartesian_positions_angstrom": [[1.557, 7.404, -14.602], [0.687, 4.892, -14.576], [1.631, 2.381, -14.529], [-4.326, 4.895, -14.483], [-0.957, 8.162, -13.311], [3.151, 5.671, -13.264], [-1.693, 5.616, -13.239], [-0.957, 3.102, -13.247], [0.73, 6.329, -12.401], [0.704, 1.208, -12.343], [-3.396, 3.728, -12.325], [1.42, 3.789, -12.292], [1.237, 3.773, -9.848], [1.235, 8.816, -9.833], [-1.239, 8.817, -9.831], [-1.229, 3.78, -9.836], [1.244, 1.257, -9.84], [-1.248, 6.293, -9.821], [1.255, 6.289, -9.822], [-1.227, 1.264, -9.832], [-0.811, 8.812, -8.824], [0.806, 3.776, -8.827], [0.806, 8.814, -8.818], [-0.8, 1.267, -8.822], [-0.807, 3.774, -8.829], [0.812, 1.263, -8.829], [-0.806, 6.296, -8.824], [0.805, 6.298, -8.814], [-1.165, 7.552, -8.01], [1.168, 5.034, -8.019], [1.165, 2.52, -8.017], [1.173, 7.558, -8.011], [-1.161, 2.52, -8.01], [3.877, 5.041, -8.017], [-3.87, 5.04, -8.018], [-1.163, 5.035, -8.016], [2.517, 2.521, -7.206], [2.519, 5.034, -7.207], [2.522, 7.556, -7.202], [-2.519, 5.04, -7.206], [0.004, 7.551, -7.024], [0.004, 0.001, -7.025], [0.0, 5.036, -7.024], [0.004, 2.519, -7.022], [2.518, 3.778, -6.279], [-2.516, 6.298, -6.282], [-2.524, 3.782, -6.279], [2.515, 6.294, -6.282], [0.002, 8.812, -6.18], [0.002, 1.257, -6.174], [0.007, 6.295, -6.175], [-0.002, 3.78, -6.175], [-3.764, 3.781, -5.335], [1.271, 3.782, -5.341], [-1.268, 6.295, -5.342], [1.277, 6.292, -5.335], [3.765, 3.779, -5.34], [3.762, 6.295, -5.343], [-3.76, 6.296, -5.34], [-1.276, 3.778, -5.344], [-3.764, 5.039, -4.449], [1.275, 5.037, -4.448], [1.272, 7.554, -4.453], [-1.272, 2.519, -4.453], [-1.277, 5.036, -4.452], [1.272, 2.521, -4.453], [3.766, 5.038, -4.449], [-1.271, 7.555, -4.453], [0.0, 0.0, -3.561], [0.0, 2.518, -3.561], [-2.518, 2.518, -3.561], [-2.518, 5.036, -3.561], [2.518, 2.518, -3.561], [2.518, 5.036, -3.561], [0.0, 5.036, -3.561], [0.0, 7.553, -3.561], [0.0, 1.259, -2.67], [0.0, 3.777, -2.67], [-2.518, 3.777, -2.67], [-2.518, 6.294, -2.67], [2.518, 3.777, -2.67], [2.518, 6.294, -2.67], [0.0, 6.294, -2.67], [0.0, 8.812, -2.67], [-3.777, 3.777, -1.78], [1.259, 1.259, -1.78], [-1.259, 1.259, -1.78], [-1.259, 3.777, -1.78], [-1.259, 6.294, -1.78], [3.777, 3.777, -1.78], [1.259, 3.777, -1.78], [1.259, 6.294, -1.78], [-3.777, 5.036, -0.89], [1.259, 2.518, -0.89], [-1.259, 2.518, -0.89], [-1.259, 5.036, -0.89], [-1.259, 7.553, -0.89], [3.777, 5.036, -0.89], [1.259, 5.036, -0.89], [1.259, 7.553, -0.89], [-2.518, 2.518, 0.0], [-2.518, 5.036, 0.0], [0.0, 0.0, 0.0], [0.0, 2.518, 0.0], [0.0, 5.036, 0.0], [0.0, 7.553, 0.0], [2.518, 2.518, 0.0], [2.518, 5.036, 0.0], [-2.518, 3.777, 0.89], [-2.518, 6.294, 0.89], [0.0, 1.259, 0.89], [0.0, 3.777, 0.89], [0.0, 6.294, 0.89], [0.0, 8.812, 0.89], [2.518, 3.777, 0.89], [2.518, 6.294, 0.89], [-1.259, 1.259, 1.78], [-1.259, 3.777, 1.78], [-3.777, 3.777, 1.78], [1.259, 1.259, 1.78], [1.259, 3.777, 1.78], [1.259, 6.294, 1.78], [-1.259, 6.294, 1.78], [3.777, 3.777, 1.78], [-1.259, 2.518, 2.67], [-1.259, 5.036, 2.67], [-3.777, 5.036, 2.67], [1.259, 2.518, 2.67], [1.259, 5.036, 2.67], [1.259, 7.553, 2.67], [-1.259, 7.553, 2.67], [3.777, 5.036, 2.67], [0.0, 0.0, 3.561], [0.0, 2.518, 3.561], [-2.518, 2.518, 3.561], [-2.518, 5.036, 3.561], [2.518, 2.518, 3.561], [2.518, 5.036, 3.561], [0.0, 5.036, 3.561], [0.0, 7.553, 3.561], [-2.517, 6.294, 4.441], [2.516, 3.778, 4.444], [2.519, 6.294, 4.442], [-2.518, 3.776, 4.447], [-0.0, 6.296, 4.453], [-0.001, 3.776, 4.454], [-0.002, 1.259, 4.454], [0.0, 8.81, 4.454], [1.274, 6.294, 5.334], [1.271, 3.777, 5.339], [-1.275, 6.292, 5.337], [-3.763, 3.776, 5.342], [3.762, 3.776, 5.339], [-3.762, 6.291, 5.336], [3.761, 6.292, 5.338], [-1.272, 3.777, 5.339], [1.272, 7.551, 6.23], [-1.268, 7.551, 6.23], [1.278, 2.514, 6.225], [1.268, 5.037, 6.227], [-1.27, 5.035, 6.23], [3.763, 5.037, 6.232], [-3.76, 5.033, 6.232], [-1.273, 2.515, 6.224], [0.003, 7.554, 7.075], [-0.001, 5.032, 7.073], [-5.034, 5.036, 7.07], [0.002, 2.516, 7.066], [2.519, 7.55, 7.168], [-2.514, 5.032, 7.174], [-2.515, 7.552, 7.171], [2.513, 5.035, 7.172], [-0.002, 6.292, 7.923], [0.003, 8.814, 7.923], [-0.002, 1.26, 7.922], [0.003, 3.772, 7.921], [2.518, 3.776, 8.101], [-2.511, 3.772, 8.101], [-2.518, 6.295, 8.098], [2.522, 6.295, 8.102], [-1.166, 8.809, 8.916], [1.165, 6.296, 8.915], [-1.165, 6.292, 8.914], [-1.16, 3.773, 8.917], [1.168, 8.808, 8.911], [1.164, 1.257, 8.912], [1.163, 3.776, 8.911], [-1.161, 1.257, 8.916], [-0.808, 2.516, 9.722], [0.808, 5.035, 9.723], [0.804, 2.517, 9.722], [-0.806, 5.036, 9.726], [-0.808, 7.549, 9.724], [0.803, 7.553, 9.723], [-4.226, 5.032, 9.722], [4.227, 5.032, 9.729], [1.225, 2.508, 10.73], [1.242, 5.041, 10.736], [3.803, 5.026, 10.737], [-1.235, 5.036, 10.732], [1.22, 7.554, 10.732], [-1.245, 2.526, 10.74], [-1.241, 7.568, 10.736], [-3.804, 5.033, 10.741], [-2.686, 5.016, 13.091], [2.144, 5.089, 13.115], [-1.942, 7.599, 13.135], [-1.975, 2.489, 13.188], [-0.293, 5.722, 14.05], [0.442, 3.208, 14.029], [0.636, 8.182, 14.062], [-0.287, 0.66, 14.104], [3.075, 3.929, 15.274], [-2.875, 6.444, 15.321], [-1.937, 3.933, 15.369], [2.24, 6.453, 15.393], [-4.463, 4.571, 16.457], [-0.338, 7.106, 16.415], [-0.262, 2.054, 16.405], [0.548, 4.593, 16.435], [2.258, 7.844, 17.673], [3.121, 5.328, 17.67], [-1.972, 5.337, 17.681], [2.244, 2.817, 17.641], [0.572, 6.004, 18.758], [-0.299, 3.491, 18.794], [-0.265, 8.52, 18.79], [0.572, 0.972, 18.787], [2.245, 4.221, 19.992], [-1.925, 6.738, 19.988], [3.077, 6.746, 19.994], [-2.79, 4.226, 20.022], [0.575, 2.377, 21.14], [4.726, 4.9, 21.111], [-0.251, 4.893, 21.102], [0.563, 7.42, 21.107], [-2.765, 5.633, 22.347], [-1.889, 3.121, 22.366], [3.074, 3.14, 22.378], [2.243, 5.657, 22.324]]}, "structure_relaxed_in_r2scan": {"lattice_angstrom": [[5.035, 5.035, 0.0], [-5.035, 5.035, 0.0], [-1.019, 1.49, 37.784]], "species": ["Ir", "Ir", "Ir", "W", "Ir", "Ir", "Ir", "W", "W", "Ir", "Ir", "Ir", "H", "H", "H", "H", "H", "H", "H", "H", "C", "C", "C", "C", "C", "C", "C", "C", "C", "C", "C", "C", "C", "C", "C", "C", "C", "C", "C", "C", "C", "C", "C", "C", "C", "C", "C", "C", "C", "C", "C", "C", "C", "C", "C", "C", "C", "C", "C", "C", "C", "C", "C", "C", "C", "C", "C", "C", "C", "C", "C", "C", "C", "C", "C", "C", "C", "C", "C", "C", "C", "C", "C", "C", "C", "C", "C", "C", "C", "C", "C", "C", "C", "C", "C", "C", "C", "C", "C", "C", "C", "C", "C", "C", "C", "C", "C", "C", "C", "C", "C", "C", "C", "C", "C", "C", "C", "C", "C", "C", "C", "C", "C", "C", "C", "C", "C", "C", "C", "C", "C", "C", "C", "C", "C", "C", "C", "C", "C", "C", "C", "C", "C", "C", "C", "C", "C", "C", "C", "C", "C", "C", "C", "C", "C", "C", "C", "C", "C", "C", "C", "C", "C", "C", "C", "C", "C", "C", "C", "C", "C", "C", "C", "C", "C", "C", "C", "C", "C", "C", "C", "C", "C", "C", "C", "C", "C", "C", "C", "C", "C", "C", "C", "C", "C", "C", "H", "H", "H", "H", "H", "H", "H", "H", "Ir", "Ir", "Ir", "W", "W", "Ir", "Ir", "Ir", "W", "Ir", "Ir", "Ir", "Ir", "Ir", "W", "Ir", "Ir", "Ir", "W", "Ir", "Ir", "Ir", "W", "Ir", "Ir", "Ir", "W", "Ir", "Ir", "Ir", "W", "Ir", "Ir", "Ir", "W", "Ir"], "cartesian_positions_angstrom": [[1.585, 7.369, -14.484], [0.69, 4.842, -14.447], [1.692, 2.347, -14.415], [-4.29, 4.855, -14.358], [-0.904, 8.141, -13.212], [3.175, 5.633, -13.189], [-1.681, 5.608, -13.185], [-0.955, 3.059, -13.132], [0.793, 6.314, -12.29], [0.73, 1.242, -12.239], [-3.373, 3.715, -12.217], [1.465, 3.79, -12.197], [1.228, 3.777, -9.851], [1.229, 8.816, -9.839], [-1.229, 8.817, -9.849], [-1.23, 3.773, -9.844], [1.235, 1.254, -9.845], [-1.247, 6.293, -9.836], [1.263, 6.293, -9.834], [-1.243, 1.253, -9.846], [-0.816, 8.814, -8.836], [0.805, 3.775, -8.823], [0.803, 8.814, -8.818], [-0.822, 1.255, -8.837], [-0.814, 3.773, -8.831], [0.799, 1.255, -8.828], [-0.818, 6.294, -8.828], [0.804, 6.295, -8.823], [-1.174, 7.557, -8.024], [1.168, 5.034, -8.024], [1.166, 2.515, -8.025], [1.169, 7.554, -8.02], [-1.172, 2.513, -8.024], [3.862, 5.035, -8.022], [-3.87, 5.036, -8.018], [-1.173, 5.032, -8.023], [2.514, 2.516, -7.215], [2.516, 5.031, -7.214], [2.518, 7.55, -7.214], [-2.52, 5.033, -7.214], [-0.006, 7.553, -7.03], [-0.007, 0.004, -7.027], [-0.006, 5.037, -7.03], [-0.006, 2.518, -7.029], [2.517, 3.774, -6.286], [-2.521, 6.293, -6.287], [-2.52, 3.774, -6.287], [2.514, 6.29, -6.287], [0.0, 8.813, -6.179], [-0.003, 1.262, -6.175], [-0.003, 6.295, -6.178], [0.0, 3.777, -6.179], [-3.764, 3.777, -5.34], [1.272, 3.777, -5.34], [-1.276, 6.294, -5.341], [1.27, 6.294, -5.34], [3.764, 3.776, -5.341], [3.759, 6.294, -5.339], [-3.765, 6.295, -5.339], [-1.274, 3.778, -5.342], [-3.763, 5.036, -4.45], [1.272, 5.036, -4.451], [1.273, 7.553, -4.451], [-1.273, 2.519, -4.451], [-1.272, 5.036, -4.451], [1.273, 2.518, -4.451], [3.762, 5.034, -4.451], [-1.273, 7.553, -4.451], [0.0, 0.0, -3.561], [0.0, 2.518, -3.561], [-2.518, 2.518, -3.561], [-2.518, 5.036, -3.561], [2.518, 2.518, -3.561], [2.518, 5.036, -3.561], [0.0, 5.036, -3.561], [0.0, 7.553, -3.561], [0.0, 1.259, -2.67], [0.0, 3.777, -2.67], [-2.518, 3.777, -2.67], [-2.518, 6.294, -2.67], [2.518, 3.777, -2.67], [2.518, 6.294, -2.67], [0.0, 6.294, -2.67], [0.0, 8.812, -2.67], [-3.777, 3.777, -1.78], [1.259, 1.259, -1.78], [-1.259, 1.259, -1.78], [-1.259, 3.777, -1.78], [-1.259, 6.294, -1.78], [3.777, 3.777, -1.78], [1.259, 3.777, -1.78], [1.259, 6.294, -1.78], [-3.777, 5.036, -0.89], [1.259, 2.518, -0.89], [-1.259, 2.518, -0.89], [-1.259, 5.036, -0.89], [-1.259, 7.553, -0.89], [3.777, 5.036, -0.89], [1.259, 5.036, -0.89], [1.259, 7.553, -0.89], [-2.518, 2.518, 0.0], [-2.518, 5.036, 0.0], [0.0, 0.0, 0.0], [0.0, 2.518, 0.0], [0.0, 5.036, 0.0], [0.0, 7.553, 0.0], [2.518, 2.518, 0.0], [2.518, 5.036, 0.0], [-2.518, 3.777, 0.89], [-2.518, 6.294, 0.89], [0.0, 1.259, 0.89], [0.0, 3.777, 0.89], [0.0, 6.294, 0.89], [0.0, 8.812, 0.89], [2.518, 3.777, 0.89], [2.518, 6.294, 0.89], [-1.259, 1.259, 1.78], [-1.259, 3.777, 1.78], [-3.777, 3.777, 1.78], [1.259, 1.259, 1.78], [1.259, 3.777, 1.78], [1.259, 6.294, 1.78], [-1.259, 6.294, 1.78], [3.777, 3.777, 1.78], [-1.259, 2.518, 2.67], [-1.259, 5.036, 2.67], [-3.777, 5.036, 2.67], [1.259, 2.518, 2.67], [1.259, 5.036, 2.67], [1.259, 7.553, 2.67], [-1.259, 7.553, 2.67], [3.777, 5.036, 2.67], [0.0, 0.0, 3.561], [0.0, 2.518, 3.561], [-2.518, 2.518, 3.561], [-2.518, 5.036, 3.561], [2.518, 2.518, 3.561], [2.518, 5.036, 3.561], [0.0, 5.036, 3.561], [0.0, 7.553, 3.561], [-2.517, 6.294, 4.446], [2.52, 3.776, 4.446], [2.522, 6.294, 4.446], [-2.517, 3.777, 4.445], [-0.001, 6.294, 4.457], [0.002, 3.777, 4.456], [-0.0, 1.259, 4.456], [0.001, 8.812, 4.456], [1.276, 6.293, 5.34], [1.276, 3.777, 5.341], [-1.274, 6.292, 5.343], [-3.761, 3.776, 5.341], [3.764, 3.777, 5.343], [-3.761, 6.293, 5.342], [3.764, 6.293, 5.344], [-1.273, 3.776, 5.341], [1.273, 7.552, 6.228], [-1.27, 7.552, 6.231], [1.277, 2.518, 6.23], [1.276, 5.035, 6.232], [-1.272, 5.034, 6.233], [3.763, 5.034, 6.234], [-3.762, 5.034, 6.231], [-1.274, 2.518, 6.232], [0.003, 7.554, 7.07], [0.002, 5.034, 7.07], [-5.034, 5.035, 7.07], [0.003, 2.516, 7.065], [2.516, 7.556, 7.176], [-2.518, 5.036, 7.178], [-2.514, 7.553, 7.177], [2.518, 5.038, 7.18], [-0.0, 6.294, 7.92], [0.001, 8.812, 7.922], [0.0, 1.26, 7.92], [-0.001, 3.773, 7.918], [2.522, 3.777, 8.104], [-2.515, 3.778, 8.106], [-2.516, 6.295, 8.106], [2.52, 6.299, 8.105], [-1.168, 8.816, 8.917], [1.171, 6.3, 8.911], [-1.17, 6.294, 8.915], [-1.169, 3.776, 8.917], [1.174, 8.814, 8.913], [1.171, 1.255, 8.913], [1.172, 3.776, 8.908], [-1.17, 1.256, 8.915], [-0.811, 2.515, 9.718], [0.804, 5.037, 9.706], [0.807, 2.517, 9.714], [-0.814, 5.036, 9.723], [-0.809, 7.555, 9.718], [0.809, 7.557, 9.72], [-4.226, 5.034, 9.722], [4.228, 5.037, 9.726], [1.223, 2.517, 10.726], [1.23, 5.036, 10.726], [3.807, 5.035, 10.738], [-1.24, 5.034, 10.734], [1.221, 7.559, 10.736], [-1.242, 2.517, 10.739], [-1.235, 7.554, 10.742], [-3.798, 5.031, 10.74], [-2.719, 4.966, 13.06], [2.125, 5.059, 13.076], [-1.96, 7.516, 13.094], [-2.029, 2.462, 13.151], [-0.288, 5.708, 13.997], [0.44, 3.161, 14.055], [0.614, 8.17, 14.063], [-0.336, 0.628, 14.08], [3.05, 3.912, 15.213], [-2.931, 6.427, 15.279], [-1.926, 3.929, 15.313], [2.216, 6.435, 15.346], [-4.484, 4.57, 16.43], [-0.362, 7.1, 16.395], [-0.277, 2.064, 16.359], [0.552, 4.605, 16.397], [2.24, 7.844, 17.603], [3.113, 5.336, 17.625], [-1.994, 5.349, 17.601], [2.238, 2.833, 17.588], [0.569, 6.028, 18.716], [-0.322, 3.517, 18.74], [-0.273, 8.542, 18.732], [0.576, 0.998, 18.733], [2.201, 4.225, 19.915], [-1.933, 6.742, 19.91], [3.05, 6.752, 19.916], [-2.827, 4.232, 19.933], [0.54, 2.391, 21.061], [4.699, 4.922, 21.023], [-0.265, 4.911, 21.048], [0.537, 7.45, 21.046], [-2.809, 5.655, 22.252], [-1.896, 3.159, 22.256], [3.053, 3.16, 22.291], [2.229, 5.69, 22.22]]}}], "notes_on_the_results": {"notes": ["at hole barriers under 0.59 eV the Fermi level is inside r²SCAN's own valence band, whose holes may hold the barrier up"]}, "run_times": ["structure search with the learned potential PET-MAD (240 atoms): 1,812 s on 16 vCPUs (AMD EPYC).", "r²SCAN relaxation in our DFT code (240 atoms): 369 s on 16 vCPUs (AMD EPYC).", "r²SCAN single point in our DFT code (240 atoms): 630 s on 16 vCPUs (AMD EPYC)."]}